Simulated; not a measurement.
{"series": "A molecule breaks one of a surface atom's bonds (the etchant: CH₃F; the proton's relay: none; the surface: α-cristobalite SiO₂(101) with 4.9 single silanols per nm²; the site: 1; the atom's end groups at first: F; the kind of bond: one to the solid; the earlier steps' gas: HF)", "what_changes": "the number of earlier steps on that atom", "about": "These values are gathered from the members' own records, and the series may have further members that aren't given here. A pair of members is compared in the methods that have both. The methods disagree on it if two put it in opposite orders, each by more than any stated margin, and it's otherwise too close to tell if one is within that margin. Signs are counted likewise. A percentage is null where the mean size is within the margin. Agreement between methods doesn't show that they're right.", "quantities": [{"quantity": "the barrier from the lowest earlier minimum on the surface to the saddle, in eV", "methods_and_checks": ["Plane-wave PAW DFT on slabs in VASP 6.6.1, with no zero-point terms. A learned potential proposed the structures, r²SCAN+rVV10 converged them, and any other method is a single point on those. Where 17 saddles from the same search were set against experiments, mostly for small molecules on silicon and metals, r²SCAN+rVV10's energy from the gas was off by 0.38 eV on average (70% of their mean size), and too low in 16. Against seven measured activation energies of eliminations from silanes, halodisilanes and germanes in the gas, r²SCAN+rVV10 with zero-point terms was off by 0.18 eV on average (8%), and missed our mark on the changes between like reactions (0.28 eV off, or about 100% of their mean size). On those molecules ωB97M-V (7%) and CCSD(T) (5%) met our marks. The highest step of one atom's removal didn't predict the measured activation energies of eight whole etches of Si and SiO₂, and missed our mark. Three of those, all by halogens or their atoms, had a stage for which no path to a stable product was found, and the other five were off by 0.8 eV on average (about 80%). These checks, and any counts of repeated searches, are from calculations in our DFT code, another code. The quickest 26 of 28 steps that were searched afresh in both codes had the same sort of outcome, though in one a search found only a part of the path. Their r²SCAN+rVV10 barriers and other energies differed by a mean 0.018 eV (under 2%), and by at most 0.05 eV but for two reaction energies (0.13 and 0.28 eV), whose searches probably found different products. The other 2 weren't compared. RPBE has no dispersion term, so can put a state that dispersion binds, as it does a large adsorbed molecule, far too high. The methods' agreement is therefore also counted without it. A value “on a cluster” is a hybrid's on the slab, corrected to the named method on a cluster that is cut from it, and so isn't independent of that hybrid's."], "members": [{"member": "0, (*O)₃SiF, bond to *O (a back bond)", "r²SCAN+rVV10": 2.74, "CCSD(T) on a cluster": 3.1, "HSE06-D3(BJ)": 3.04, "rev-vdW-DF2": 2.66, "RPBE": 3.05, "ωB97M-V on a cluster": 2.94}, {"member": "1, (*O)₂SiF₂, bond to *O (a back bond)", "r²SCAN+rVV10": 2.54, "CCSD(T) on a cluster": 2.88, "HSE06-D3(BJ)": 2.82, "rev-vdW-DF2": 2.47, "RPBE": 2.82, "ωB97M-V on a cluster": 2.72}, {"member": "2, (*O)SiF₃, bond to *O (a back bond)", "note": "Its own record lists a doubt. Its path starts after some of the surface's atoms have changed their bonds, whose barrier wasn't calculated.", "r²SCAN+rVV10": 2.48, "CCSD(T) on a cluster": 2.85, "HSE06-D3(BJ)": 2.82, "rev-vdW-DF2": 2.49, "RPBE": 3.44, "ωB97M-V on a cluster": 2.66}], "agreement": {"margin": 0.03, "all methods but CCSD(T) on a cluster and RPBE and ωB97M-V on a cluster": {"on_each_member's_sign": {"agree": 3, "disagree": 0}, "on_each_pair's_order": {"agree": 2, "disagree": 0, "too_close_to_tell": 1}}, "all methods": {"on_each_member's_sign": {"agree": 3, "disagree": 0}, "on_each_pair's_order": {"agree": 1, "disagree": 2}}, "HSE06-D3(BJ) against r²SCAN+rVV10": {"on_each_member's_sign": {"agree": 3, "disagree": 0}, "on_each_pair's_order": {"agree": 2, "disagree": 0, "too_close_to_tell": 1}, "mean_difference": 0.307, "mean_absolute_difference_as_percent_of_the_mean_size": 11.9, "mean_absolute_difference_in_changes_between_members_as_percent_of_their_mean_size": 23.1}, "rev-vdW-DF2 against r²SCAN+rVV10": {"on_each_member's_sign": {"agree": 3, "disagree": 0}, "on_each_pair's_order": {"agree": 2, "disagree": 0, "too_close_to_tell": 1}, "mean_difference": -0.0467, "mean_absolute_difference_as_percent_of_the_mean_size": 2.1, "mean_absolute_difference_in_changes_between_members_as_percent_of_their_mean_size": 34.6}, "CCSD(T) on a cluster against r²SCAN+rVV10": {"on_each_member's_sign": {"agree": 3, "disagree": 0}, "on_each_pair's_order": {"agree": 2, "disagree": 0, "too_close_to_tell": 1}, "mean_difference": 0.357, "mean_absolute_difference_as_percent_of_the_mean_size": 13.8, "mean_absolute_difference_in_changes_between_members_as_percent_of_their_mean_size": 11.5}, "RPBE against r²SCAN+rVV10": {"on_each_member's_sign": {"agree": 3, "disagree": 0}, "on_each_pair's_order": {"agree": 1, "disagree": 2}, "mean_difference": 0.517, "mean_absolute_difference_as_percent_of_the_mean_size": 20.0, "mean_absolute_difference_in_changes_between_members_as_percent_of_their_mean_size": 261.5}, "ωB97M-V on a cluster against r²SCAN+rVV10": {"on_each_member's_sign": {"agree": 3, "disagree": 0}, "on_each_pair's_order": {"agree": 3, "disagree": 0}, "mean_difference": 0.187, "mean_absolute_difference_as_percent_of_the_mean_size": 7.2, "mean_absolute_difference_in_changes_between_members_as_percent_of_their_mean_size": 7.7}}}, {"quantity": "the largest rise on the whole way from the reactants to the products, any desorption included, in eV", "methods_and_checks": ["Plane-wave PAW DFT on slabs in VASP 6.6.1, with no zero-point terms. A learned potential proposed the structures, r²SCAN+rVV10 converged them, and any other method is a single point on those. Where 17 saddles from the same search were set against experiments, mostly for small molecules on silicon and metals, r²SCAN+rVV10's energy from the gas was off by 0.38 eV on average (70% of their mean size), and too low in 16. Against seven measured activation energies of eliminations from silanes, halodisilanes and germanes in the gas, r²SCAN+rVV10 with zero-point terms was off by 0.18 eV on average (8%), and missed our mark on the changes between like reactions (0.28 eV off, or about 100% of their mean size). On those molecules ωB97M-V (7%) and CCSD(T) (5%) met our marks. The highest step of one atom's removal didn't predict the measured activation energies of eight whole etches of Si and SiO₂, and missed our mark. Three of those, all by halogens or their atoms, had a stage for which no path to a stable product was found, and the other five were off by 0.8 eV on average (about 80%). These checks, and any counts of repeated searches, are from calculations in our DFT code, another code. The quickest 26 of 28 steps that were searched afresh in both codes had the same sort of outcome, though in one a search found only a part of the path. Their r²SCAN+rVV10 barriers and other energies differed by a mean 0.018 eV (under 2%), and by at most 0.05 eV but for two reaction energies (0.13 and 0.28 eV), whose searches probably found different products. The other 2 weren't compared. RPBE has no dispersion term, so can put a state that dispersion binds, as it does a large adsorbed molecule, far too high. The methods' agreement is therefore also counted without it. A value “on a cluster” is a hybrid's on the slab, corrected to the named method on a cluster that is cut from it, and so isn't independent of that hybrid's."], "members": [{"member": "0, (*O)₃SiF, bond to *O (a back bond)", "r²SCAN+rVV10": 2.74, "CCSD(T) on a cluster": 3.1, "HSE06-D3(BJ)": 3.04, "rev-vdW-DF2": 2.66, "RPBE": 3.05, "ωB97M-V on a cluster": 2.94}, {"member": "1, (*O)₂SiF₂, bond to *O (a back bond)", "r²SCAN+rVV10": 2.54, "CCSD(T) on a cluster": 2.88, "HSE06-D3(BJ)": 2.82, "rev-vdW-DF2": 2.47, "RPBE": 2.82, "ωB97M-V on a cluster": 2.72}, {"member": "2, (*O)SiF₃, bond to *O (a back bond)", "note": "Its own record lists a doubt. Its path starts after some of the surface's atoms have changed their bonds, whose barrier wasn't calculated.", "r²SCAN+rVV10": 2.48, "CCSD(T) on a cluster": 2.85, "HSE06-D3(BJ)": 2.82, "rev-vdW-DF2": 2.49, "RPBE": 3.44, "ωB97M-V on a cluster": 2.66}], "agreement": {"margin": 0.03, "all methods but CCSD(T) on a cluster and RPBE and ωB97M-V on a cluster": {"on_each_member's_sign": {"agree": 3, "disagree": 0}, "on_each_pair's_order": {"agree": 2, "disagree": 0, "too_close_to_tell": 1}}, "all methods": {"on_each_member's_sign": {"agree": 3, "disagree": 0}, "on_each_pair's_order": {"agree": 1, "disagree": 2}}, "HSE06-D3(BJ) against r²SCAN+rVV10": {"on_each_member's_sign": {"agree": 3, "disagree": 0}, "on_each_pair's_order": {"agree": 2, "disagree": 0, "too_close_to_tell": 1}, "mean_difference": 0.307, "mean_absolute_difference_as_percent_of_the_mean_size": 11.9, "mean_absolute_difference_in_changes_between_members_as_percent_of_their_mean_size": 23.1}, "rev-vdW-DF2 against r²SCAN+rVV10": {"on_each_member's_sign": {"agree": 3, "disagree": 0}, "on_each_pair's_order": {"agree": 2, "disagree": 0, "too_close_to_tell": 1}, "mean_difference": -0.0467, "mean_absolute_difference_as_percent_of_the_mean_size": 2.1, "mean_absolute_difference_in_changes_between_members_as_percent_of_their_mean_size": 34.6}, "CCSD(T) on a cluster against r²SCAN+rVV10": {"on_each_member's_sign": {"agree": 3, "disagree": 0}, "on_each_pair's_order": {"agree": 2, "disagree": 0, "too_close_to_tell": 1}, "mean_difference": 0.357, "mean_absolute_difference_as_percent_of_the_mean_size": 13.8, "mean_absolute_difference_in_changes_between_members_as_percent_of_their_mean_size": 11.5}, "RPBE against r²SCAN+rVV10": {"on_each_member's_sign": {"agree": 3, "disagree": 0}, "on_each_pair's_order": {"agree": 1, "disagree": 2}, "mean_difference": 0.517, "mean_absolute_difference_as_percent_of_the_mean_size": 20.0, "mean_absolute_difference_in_changes_between_members_as_percent_of_their_mean_size": 261.5}, "ωB97M-V on a cluster against r²SCAN+rVV10": {"on_each_member's_sign": {"agree": 3, "disagree": 0}, "on_each_pair's_order": {"agree": 3, "disagree": 0}, "mean_difference": 0.187, "mean_absolute_difference_as_percent_of_the_mean_size": 7.2, "mean_absolute_difference_in_changes_between_members_as_percent_of_their_mean_size": 7.7}}}, {"quantity": "the saddle's energy from the gas, in eV", "methods_and_checks": ["Plane-wave PAW DFT on slabs in VASP 6.6.1, with no zero-point terms. A learned potential proposed the structures, r²SCAN+rVV10 converged them, and any other method is a single point on those. Where 17 saddles from the same search were set against experiments, mostly for small molecules on silicon and metals, r²SCAN+rVV10's energy from the gas was off by 0.38 eV on average (70% of their mean size), and too low in 16. Against seven measured activation energies of eliminations from silanes, halodisilanes and germanes in the gas, r²SCAN+rVV10 with zero-point terms was off by 0.18 eV on average (8%), and missed our mark on the changes between like reactions (0.28 eV off, or about 100% of their mean size). On those molecules ωB97M-V (7%) and CCSD(T) (5%) met our marks. The highest step of one atom's removal didn't predict the measured activation energies of eight whole etches of Si and SiO₂, and missed our mark. Three of those, all by halogens or their atoms, had a stage for which no path to a stable product was found, and the other five were off by 0.8 eV on average (about 80%). These checks, and any counts of repeated searches, are from calculations in our DFT code, another code. The quickest 26 of 28 steps that were searched afresh in both codes had the same sort of outcome, though in one a search found only a part of the path. Their r²SCAN+rVV10 barriers and other energies differed by a mean 0.018 eV (under 2%), and by at most 0.05 eV but for two reaction energies (0.13 and 0.28 eV), whose searches probably found different products. The other 2 weren't compared. RPBE has no dispersion term, so can put a state that dispersion binds, as it does a large adsorbed molecule, far too high. The methods' agreement is therefore also counted without it. A value “on a cluster” is a hybrid's on the slab, corrected to the named method on a cluster that is cut from it, and so isn't independent of that hybrid's."], "members": [{"member": "0, (*O)₃SiF, bond to *O (a back bond)", "r²SCAN+rVV10": 2.28, "CCSD(T) on a cluster": 2.69, "HSE06-D3(BJ)": 2.63, "rev-vdW-DF2": 2.24, "RPBE": 2.99, "ωB97M-V on a cluster": 2.53}, {"member": "1, (*O)₂SiF₂, bond to *O (a back bond)", "r²SCAN+rVV10": 2.07, "CCSD(T) on a cluster": 2.46, "HSE06-D3(BJ)": 2.41, "rev-vdW-DF2": 2.04, "RPBE": 2.77, "ωB97M-V on a cluster": 2.3}, {"member": "2, (*O)SiF₃, bond to *O (a back bond)", "note": "Its own record lists a doubt. Its path starts after some of the surface's atoms have changed their bonds, whose barrier wasn't calculated.", "r²SCAN+rVV10": 2.07, "CCSD(T) on a cluster": 2.51, "HSE06-D3(BJ)": 2.49, "rev-vdW-DF2": 2.15, "RPBE": 3.44, "ωB97M-V on a cluster": 2.31}], "agreement": {"margin": 0.03, "all methods but CCSD(T) on a cluster and RPBE and ωB97M-V on a cluster": {"on_each_member's_sign": {"agree": 3, "disagree": 0}, "on_each_pair's_order": {"agree": 2, "disagree": 0, "too_close_to_tell": 1}}, "all methods": {"on_each_member's_sign": {"agree": 3, "disagree": 0}, "on_each_pair's_order": {"agree": 1, "disagree": 1, "too_close_to_tell": 1}}, "HSE06-D3(BJ) against r²SCAN+rVV10": {"on_each_member's_sign": {"agree": 3, "disagree": 0}, "on_each_pair's_order": {"agree": 2, "disagree": 0, "too_close_to_tell": 1}, "mean_difference": 0.37, "mean_absolute_difference_as_percent_of_the_mean_size": 17.3, "mean_absolute_difference_in_changes_between_members_as_percent_of_their_mean_size": 38.1}, "rev-vdW-DF2 against r²SCAN+rVV10": {"on_each_member's_sign": {"agree": 3, "disagree": 0}, "on_each_pair's_order": {"agree": 2, "disagree": 0, "too_close_to_tell": 1}, "mean_difference": 0.00333, "mean_absolute_difference_as_percent_of_the_mean_size": 2.3, "mean_absolute_difference_in_changes_between_members_as_percent_of_their_mean_size": 57.1}, "CCSD(T) on a cluster against r²SCAN+rVV10": {"on_each_member's_sign": {"agree": 3, "disagree": 0}, "on_each_pair's_order": {"agree": 2, "disagree": 0, "too_close_to_tell": 1}, "mean_difference": 0.413, "mean_absolute_difference_as_percent_of_the_mean_size": 19.3, "mean_absolute_difference_in_changes_between_members_as_percent_of_their_mean_size": 23.8}, "RPBE against r²SCAN+rVV10": {"on_each_member's_sign": {"agree": 3, "disagree": 0}, "on_each_pair's_order": {"agree": 1, "disagree": 1, "too_close_to_tell": 1}, "mean_difference": 0.927, "mean_absolute_difference_as_percent_of_the_mean_size": 43.3, "mean_absolute_difference_in_changes_between_members_as_percent_of_their_mean_size": 319.0}, "ωB97M-V on a cluster against r²SCAN+rVV10": {"on_each_member's_sign": {"agree": 3, "disagree": 0}, "on_each_pair's_order": {"agree": 2, "disagree": 0, "too_close_to_tell": 1}, "mean_difference": 0.24, "mean_absolute_difference_as_percent_of_the_mean_size": 11.2, "mean_absolute_difference_in_changes_between_members_as_percent_of_their_mean_size": 9.5}}}, {"quantity": "the adsorption energy, in eV", "methods_and_checks": ["Plane-wave PAW DFT on slabs in VASP 6.6.1, with no zero-point terms. A learned potential proposed the structures, r²SCAN+rVV10 converged them, and any other method is a single point on those. Where 17 saddles from the same search were set against experiments, mostly for small molecules on silicon and metals, r²SCAN+rVV10's energy from the gas was off by 0.38 eV on average (70% of their mean size), and too low in 16. Against seven measured activation energies of eliminations from silanes, halodisilanes and germanes in the gas, r²SCAN+rVV10 with zero-point terms was off by 0.18 eV on average (8%), and missed our mark on the changes between like reactions (0.28 eV off, or about 100% of their mean size). On those molecules ωB97M-V (7%) and CCSD(T) (5%) met our marks. The highest step of one atom's removal didn't predict the measured activation energies of eight whole etches of Si and SiO₂, and missed our mark. Three of those, all by halogens or their atoms, had a stage for which no path to a stable product was found, and the other five were off by 0.8 eV on average (about 80%). These checks, and any counts of repeated searches, are from calculations in our DFT code, another code. The quickest 26 of 28 steps that were searched afresh in both codes had the same sort of outcome, though in one a search found only a part of the path. Their r²SCAN+rVV10 barriers and other energies differed by a mean 0.018 eV (under 2%), and by at most 0.05 eV but for two reaction energies (0.13 and 0.28 eV), whose searches probably found different products. The other 2 weren't compared. RPBE has no dispersion term, so can put a state that dispersion binds, as it does a large adsorbed molecule, far too high. The methods' agreement is therefore also counted without it. A value “on a cluster” is a hybrid's on the slab, corrected to the named method on a cluster that is cut from it, and so isn't independent of that hybrid's."], "members": [{"member": "0, (*O)₃SiF, bond to *O (a back bond)", "r²SCAN+rVV10": -0.46, "CCSD(T) on a cluster": -0.41, "HSE06-D3(BJ)": -0.41, "rev-vdW-DF2": -0.42, "RPBE": -0.06, "ωB97M-V on a cluster": -0.41}, {"member": "1, (*O)₂SiF₂, bond to *O (a back bond)", "r²SCAN+rVV10": -0.47, "CCSD(T) on a cluster": -0.42, "HSE06-D3(BJ)": -0.42, "rev-vdW-DF2": -0.43, "RPBE": -0.05, "ωB97M-V on a cluster": -0.42}, {"member": "2, (*O)SiF₃, bond to *O (a back bond)", "note": "Its own record lists a doubt. Its path starts after some of the surface's atoms have changed their bonds, whose barrier wasn't calculated.", "r²SCAN+rVV10": -0.41, "CCSD(T) on a cluster": -0.34, "HSE06-D3(BJ)": -0.33, "rev-vdW-DF2": -0.34, "RPBE": -0.01, "ωB97M-V on a cluster": -0.35}], "agreement": {"margin": 0.03, "all methods but CCSD(T) on a cluster and RPBE and ωB97M-V on a cluster": {"on_each_member's_sign": {"agree": 3, "disagree": 0}, "on_each_pair's_order": {"agree": 2, "disagree": 0, "too_close_to_tell": 1}}, "all methods": {"on_each_member's_sign": {"agree": 2, "disagree": 0, "too_close_to_tell": 1}, "on_each_pair's_order": {"agree": 2, "disagree": 0, "too_close_to_tell": 1}}, "HSE06-D3(BJ) against r²SCAN+rVV10": {"on_each_member's_sign": {"agree": 3, "disagree": 0}, "on_each_pair's_order": {"agree": 2, "disagree": 0, "too_close_to_tell": 1}, "mean_difference": 0.06, "mean_absolute_difference_as_percent_of_the_mean_size": 13.4, "mean_absolute_difference_in_changes_between_members_as_percent_of_their_mean_size": 50.0}, "rev-vdW-DF2 against r²SCAN+rVV10": {"on_each_member's_sign": {"agree": 3, "disagree": 0}, "on_each_pair's_order": {"agree": 2, "disagree": 0, "too_close_to_tell": 1}, "mean_difference": 0.05, "mean_absolute_difference_as_percent_of_the_mean_size": 11.2, "mean_absolute_difference_in_changes_between_members_as_percent_of_their_mean_size": 50.0}, "CCSD(T) on a cluster against r²SCAN+rVV10": {"on_each_member's_sign": {"agree": 3, "disagree": 0}, "on_each_pair's_order": {"agree": 2, "disagree": 0, "too_close_to_tell": 1}, "mean_difference": 0.0567, "mean_absolute_difference_as_percent_of_the_mean_size": 12.7, "mean_absolute_difference_in_changes_between_members_as_percent_of_their_mean_size": 33.3}, "RPBE against r²SCAN+rVV10": {"on_each_member's_sign": {"agree": 2, "disagree": 0, "too_close_to_tell": 1}, "on_each_pair's_order": {"agree": 2, "disagree": 0, "too_close_to_tell": 1}, "mean_difference": 0.407, "mean_absolute_difference_as_percent_of_the_mean_size": 91.0, "mean_absolute_difference_in_changes_between_members_as_percent_of_their_mean_size": 33.3}, "ωB97M-V on a cluster against r²SCAN+rVV10": {"on_each_member's_sign": {"agree": 3, "disagree": 0}, "on_each_pair's_order": {"agree": 2, "disagree": 0, "too_close_to_tell": 1}, "mean_difference": 0.0533, "mean_absolute_difference_as_percent_of_the_mean_size": 11.9, "mean_absolute_difference_in_changes_between_members_as_percent_of_their_mean_size": 16.7}}}, {"quantity": "the reaction energy, in eV", "methods_and_checks": ["Plane-wave PAW DFT on slabs in VASP 6.6.1, with no zero-point terms. A learned potential proposed the structures, r²SCAN+rVV10 converged them, and any other method is a single point on those. Where 17 saddles from the same search were set against experiments, mostly for small molecules on silicon and metals, r²SCAN+rVV10's energy from the gas was off by 0.38 eV on average (70% of their mean size), and too low in 16. Against seven measured activation energies of eliminations from silanes, halodisilanes and germanes in the gas, r²SCAN+rVV10 with zero-point terms was off by 0.18 eV on average (8%), and missed our mark on the changes between like reactions (0.28 eV off, or about 100% of their mean size). On those molecules ωB97M-V (7%) and CCSD(T) (5%) met our marks. The highest step of one atom's removal didn't predict the measured activation energies of eight whole etches of Si and SiO₂, and missed our mark. Three of those, all by halogens or their atoms, had a stage for which no path to a stable product was found, and the other five were off by 0.8 eV on average (about 80%). These checks, and any counts of repeated searches, are from calculations in our DFT code, another code. The quickest 26 of 28 steps that were searched afresh in both codes had the same sort of outcome, though in one a search found only a part of the path. Their r²SCAN+rVV10 barriers and other energies differed by a mean 0.018 eV (under 2%), and by at most 0.05 eV but for two reaction energies (0.13 and 0.28 eV), whose searches probably found different products. The other 2 weren't compared. RPBE has no dispersion term, so can put a state that dispersion binds, as it does a large adsorbed molecule, far too high. The methods' agreement is therefore also counted without it. A value “on a cluster” is a hybrid's on the slab, corrected to the named method on a cluster that is cut from it, and so isn't independent of that hybrid's."], "members": [{"member": "0, (*O)₃SiF, bond to *O (a back bond)", "r²SCAN+rVV10": 0.13, "CCSD(T) on a cluster": 0.22, "HSE06-D3(BJ)": 0.28, "rev-vdW-DF2": 0.3, "RPBE": 1.04, "ωB97M-V on a cluster": 0.23}, {"member": "1, (*O)₂SiF₂, bond to *O (a back bond)", "r²SCAN+rVV10": -0.34, "CCSD(T) on a cluster": -0.26, "HSE06-D3(BJ)": -0.2, "rev-vdW-DF2": -0.25, "RPBE": 0.4, "ωB97M-V on a cluster": -0.24}, {"member": "2, (*O)SiF₃, bond to *O (a back bond)", "note": "Its own record lists a doubt. Its path starts after some of the surface's atoms have changed their bonds, whose barrier wasn't calculated.", "r²SCAN+rVV10": -0.19, "CCSD(T) on a cluster": -0.17, "HSE06-D3(BJ)": -0.13, "rev-vdW-DF2": -0.25, "RPBE": -0.4, "ωB97M-V on a cluster": -0.13}], "agreement": {"margin": 0.03, "all methods but CCSD(T) on a cluster and RPBE and ωB97M-V on a cluster": {"on_each_member's_sign": {"agree": 3, "disagree": 0}, "on_each_pair's_order": {"agree": 2, "disagree": 0, "too_close_to_tell": 1}}, "all methods": {"on_each_member's_sign": {"agree": 2, "disagree": 1}, "on_each_pair's_order": {"agree": 2, "disagree": 1}}, "HSE06-D3(BJ) against r²SCAN+rVV10": {"on_each_member's_sign": {"agree": 3, "disagree": 0}, "on_each_pair's_order": {"agree": 3, "disagree": 0}, "mean_difference": 0.117, "mean_absolute_difference_as_percent_of_the_mean_size": 53.0, "mean_absolute_difference_in_changes_between_members_as_percent_of_their_mean_size": 19.1}, "rev-vdW-DF2 against r²SCAN+rVV10": {"on_each_member's_sign": {"agree": 3, "disagree": 0}, "on_each_pair's_order": {"agree": 2, "disagree": 0, "too_close_to_tell": 1}, "mean_difference": 0.0667, "mean_absolute_difference_as_percent_of_the_mean_size": 48.5, "mean_absolute_difference_in_changes_between_members_as_percent_of_their_mean_size": 48.9}, "CCSD(T) on a cluster against r²SCAN+rVV10": {"on_each_member's_sign": {"agree": 3, "disagree": 0}, "on_each_pair's_order": {"agree": 3, "disagree": 0}, "mean_difference": 0.0633, "mean_absolute_difference_as_percent_of_the_mean_size": 28.8, "mean_absolute_difference_in_changes_between_members_as_percent_of_their_mean_size": 14.9}, "RPBE against r²SCAN+rVV10": {"on_each_member's_sign": {"agree": 2, "disagree": 1}, "on_each_pair's_order": {"agree": 2, "disagree": 1}, "mean_difference": 0.48, "mean_absolute_difference_as_percent_of_the_mean_size": 281.8, "mean_absolute_difference_in_changes_between_members_as_percent_of_their_mean_size": 238.3}, "ωB97M-V on a cluster against r²SCAN+rVV10": {"on_each_member's_sign": {"agree": 3, "disagree": 0}, "on_each_pair's_order": {"agree": 3, "disagree": 0}, "mean_difference": 0.0867, "mean_absolute_difference_as_percent_of_the_mean_size": 39.4, "mean_absolute_difference_in_changes_between_members_as_percent_of_their_mean_size": 8.5}}}]}